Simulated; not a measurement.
{"formula": "LaN", "space_group": "Fm-3m", "property": "sound speeds, the Debye temperature, and rough estimates of the thermal conductivity", "method": {"name": "Christoffel's equation for sound, starting from the crystal as relaxed in rVV10", "program": "VASP 6.6.1", "run_in": "rVV10", "by_quantity": ["Debye temperature, longitudinal speed of sound, transverse speed of sound: rVV10, from the elastic constants"], "in_general": "The elastic constants, from strained cells in the ground state's own method, give the speeds and the Debye temperature. Cahill's model gives the conductivity of a glass, and Slack's formula a rough one for the crystal, with no scattering calculated and the anharmonicity guessed from Poisson's ratio. In our test on 51 measured crystals, with r²SCAN's elastic constants, Slack's was typically off by a factor of 2.6, either way. The ground state's own program gives the stresses. Our own scripts fit the elastic constants to them, and apply the published formulas."}, "values": {"longitudinal_sound_speed_of_a_polycrystal_in_km/s": 5.68, "shear_sound_speed_of_a_polycrystal_in_km/s": 3.22, "Debye_mean_of_the_sound_speeds_in_km/s": 3.58, "highest_sound_speed_in_any_direction_in_km/s": 5.72, "lowest_sound_speed_in_any_direction_in_km/s": 3.15, "acoustic_impedance_of_a_polycrystal_in_MRayl": 37.8, "Debye_temperature_from_the_elastic_constants_in_K": 399, "least_lattice_thermal_conductivity_at_300_K_by_Cahill's_model_in_W/(m_K)": 0.84, "lattice_thermal_conductivity_at_300_K_by_Slack's_formula_in_W/(m_K)": null}, "structure": {"cell": {"a": 5.344}, "sites": [["La", "4a", 0, 0, 0], ["N", "4b", 0.5, 0.5, 0.5]], "relaxed_in": "rVV10", "starting_structure": "a measured one from the Crystallography Open Database"}, "notes_on_the_results": {"notes": ["Sound, from the elastic constants by VASP's rVV10: in a polycrystal 5.68 km/s lengthwise and 3.22 in shear, from a bulk modulus of 123 GPa, a shear modulus of 68.9 GPa and a density of 6.66 g/cm³. Its acoustic impedance is 37.8 MRayl.", "The three waves' speeds in km/s are 5.63, 3.26 and 3.26 along a. Over all directions they range from 3.15 to 5.72.", "Debye temperature: 399 K, from a mean speed of 3.58 km/s, which is over the single crystal's directions and weights the slowest waves most.", "Cahill's model gives 0.84 W/(m K) at 300 K for the conductivity that its lattice would have as a glass, which is roughly the least that it could have.", "In rVV10 it is a metal, whose electrons carry and scatter heat, so Slack's estimate is left out."]}, "run_times": {"this_calculation": ["The learned potential PET-OMat, finite-difference Hessian to precondition DFT's relaxation, 2 runs (2 atoms): 1 s each on 4 vCPUs (Intel Xeon).", "VASP, rVV10 relaxation in a fixed cell for the elastic constants, 2 runs (2 atoms, 22×22×22 k-mesh, 1 step): 80 s to 2.3 min each on 16 vCPUs (AMD EPYC).", "Together these used 58 vCPU-minutes."]}}